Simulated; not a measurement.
{"formula": "Mg3HfPd4", "space_group": "P4/mmm", "property": "relaxed structure and formation energy", "method": {"name": "r²SCAN", "program": "dft", "known_error": "On alloys and other crystals with few anions or none in our tests, it missed measured formation enthalpies by 0.05 eV per atom and volumes by 1.5% on average. Its competing phases and elements may have used any of our builds. Put on one zero, their energies agreed within 0.13 meV per atom in nine of ten, but about one magnetic run in fifty ended in another state."}, "notes": ["A learned potential took the relaxation's first steps, and DFT finished it. No distortion of lower symmetry was looked for, except any that an order of spins or orbitals brings, so the crystal may be unstable against one.", "The values with spin–orbit coupling rest on a further run, with no atom moved. All the others leave it out.", "The hull is built from a list of measured and predicted phases of these elements, in the same method. Most of those were relaxed by a learned potential and then loosely by DFT, which in a few left the potential's cell as it was.", "In our tests the cohesive energies of 22 transition metals missed by 0.4 eV per atom on average, and a compound carries its elements' errors in proportion.", "The states at the Fermi level are averaged over about 0.1 eV.", "A label such as Mg1 counts that element's sites, in the structure's order.", "The formation energy is relative to hcp Mg, hcp Hf and fcc Pd (ferromagnetic in r²SCAN, unlike the real metal; the moments lower that metal by about 10 meV per Pd atom)."], "structure": {"cell": {"a": 3.221, "c": 12.757}, "sites": [["Mg", "1a", 0, 0, 0], ["Mg", "2g", 0, 0, 0.2417], ["Hf", "1b", 0, 0, 0.5], ["Pd", "2h", 0.5, 0.5, 0.1218], ["Pd", "2h", 0.5, 0.5, 0.3729]], "relaxed_in": "r²SCAN", "before_relaxation": {"source": "a calculated one from the Alexandria database", "space_group": "P4/mmm", "cell": {"a": 3.238, "c": 12.839}, "sites": [["Mg", "1a", 0, 0, 0], ["Mg", "2g", 0, 0, 0.2404], ["Hf", "1b", 0, 0, 0.5], ["Pd", "2h", 0.5, 0.5, 0.1217], ["Pd", "2h", 0.5, 0.5, 0.3718]]}}, "values": {"formation_energy_eV_per_atom": -0.703, "energy_above_hull_meV_per_atom": 17, "cohesive_energy_eV_per_atom": 4.19, "band_gap_eV": 0.0, "states_at_fermi_level_per_eV_per_atom": 0.47, "unenhanced_sommerfeld_coefficient_mJ_per_K2_per_mol_of_atoms": 1.1, "density_g_per_cm3": 8.5, "volume_Å3_per_atom": 16.54, "magnetic_order": "none", "formation_energy_with_spin_orbit_eV_per_atom": -0.701, "band_gap_with_spin_orbit_eV": 0.0, "states_at_fermi_level_with_spin_orbit_per_eV_per_atom": 0.46, "dimensions_of_bonding": 3, "is_polar": false, "nearest_neighbours_Å": {"Mg–Pd": 2.74, "Hf–Pd": 2.8}, "neighbours": {"Mg1": "8 Pd at 2.76 Å and 6 Mg (2 at 3.08 and 4 at 3.22 Å)", "Mg2": "8 Pd (4 at 2.74 and 4 at 2.83 Å), 5 Mg (1 at 3.08 and 4 at 3.22 Å) and 1 Hf at 3.30 Å", "Hf": "8 Pd at 2.80 Å, 4 Hf at 3.22 Å and 2 Mg at 3.30 Å", "Pd1": "8 Mg (4 at 2.74 and 4 at 2.76 Å) and 6 Pd (1 at 3.11, 1 at 3.20 and 4 at 3.22 Å)", "Pd2": "4 Hf at 2.80 Å, 4 Mg at 2.83 Å and 6 Pd (1 at 3.20, 4 at 3.22 and 1 at 3.24 Å)"}, "lowest_mixture_of_other_formulas": [{"formula": "Mg2HfPd3", "space_group": "Cmmm", "share_of_atoms": 0.5, "formation_energy_eV_per_atom": -0.72, "structure_is_by_analogy": true}, {"formula": "Mg5HfPd6", "space_group": "Immm", "share_of_atoms": 0.5, "formation_energy_eV_per_atom": -0.721, "structure_is_from": "Alexandria"}], "energy_above_that_mixture_meV_per_atom": 17}, "notes_on_the_results": {"notes": ["Another structure of this formula, one built by analogy with a form of Mg₃Pd₄Al, in space group I4/mmm, lies 9 meV per atom below the crystal. That structure has a formation energy of −0.711 eV per atom and 16.4 Å³ per atom, and is listed with 8 atoms in its primitive cell. On its own mesh of k-points, that structure's gap is zero in r²SCAN.", "The relaxed crystal is itself among the listed phases, one from Alexandria.", "No lower state came from starting with parallel or opposed spins."]}, "run_times": {"relaxation_and_ground_state": ["The learned potential PET-MAD, first guess at the structure, which DFT may not use (8 atoms): 13 s on 4 vCPUs (AMD EPYC).", "r²SCAN single point, 9 runs: from 6 s (8 atoms, 64 k-points, spin-polarised) to 27 s (16 atoms, 128 k-points, spin-polarised, light settings) on 4 vCPUs (AMD EPYC), summing to 2.3 min.", "r²SCAN single point (16 atoms, 128 k-points, spin-polarised, light settings): 11 s on 16 vCPUs (Intel Xeon).", "r²SCAN relaxation (8 atoms, 256 k-points, 7 steps): 14 s on 4 vCPUs (AMD EPYC).", "r²SCAN relaxation (8 atoms, 676 k-points, 5 steps): 11 s on 16 vCPUs (AMD EPYC).", "r²SCAN single point with band energies (8 atoms, 324 k-points, bands at 175 k-points): 15 s on 4 vCPUs (AMD EPYC).", "r²SCAN single point with density of states (8 atoms, 243 k-points, 1,944-point k-mesh for the density of states): 13 s on 4 vCPUs (AMD EPYC).", "r²SCAN+SOC single point with density of states (8 atoms, 243 k-points, 1,944-point k-mesh for the density of states): 23 s on 16 vCPUs (AMD EPYC).", "Together these used 25 vCPU-minutes."]}}